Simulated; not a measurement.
{"material": "Two layers of BN, parallel, in a vertical field", "series": ["Two layers of BN, parallel: the vertical field changes"], "method": "Plane-wave PAW DFT in VASP, for free-standing layers, in r²SCAN+rVV10, rev-vdW-DF2 and LDA at 550 eV and 15×15 k-points. Each method's structures were relaxed with no field or carriers, and their atoms are held, so only the electrons respond. A uniform field is applied across the layers, with a dipole correction. The stated field is the one in the vacuum, which is D/ε₀, and is positive upward. HSE06 gives single points on the r²SCAN+rVV10 structures, at 450 eV and 12×12 k-points. Levels are generalised Kohn–Sham ones, on the mesh and the lines of symmetry, or for HSE06 on its mesh and at the main method's edges and valleys. There is no spin or spin–orbit coupling. Each layer's type of structure is assumed, and it may never have been made in that form. The FFT grids are set by hand, so that compared runs share them, and VASP warns wherever one is under its accurate size.", "definitions": "A stacking's letters are its planes' sites from the bottom, with capitals for the anions and a space between layers. Two layers are parallel if the sites run the same way from the first plane of each to its second. In the eclipsed stacking the facing anions lie over each other, and the hollow ones are a third and two thirds of the cell's long diagonal from it. The bridge lies midway between the hollows. The second hollow is the first's mirror image, and so has these gaps and energies, and the opposite steps, at the opposite fields. The potential's step is the electrostatic potential in the vacuum above less that below, and so is positive where the dipole points up. Here the applied field's own drop is taken out, so the step has the layers' own dipole and the induced one. The screened thickness is the step's slope against the field, which for a uniform slab is its thickness times 1 − 1/ε. A gap is null where it wasn't calculated, or where the vacuum's own levels come near the conduction edge. Each list runs over the stated points.", "known_errors": ["The response to a field wasn't checked against measurements. With no field, r²SCAN+rVV10's steps are 10% off measured ones in bilayers and 20% in thicker stacks, for BN and dichalcogenides. It puts MoS₂'s above those of WS₂, MoSe₂ and WSe₂, where the one study of all four puts it lowest.", "With the atoms held, the lattice's own response is missing.", "Band edges and gaps weren't checked against measurements. These methods' gaps, HSE06's included, are usually under a free layer's quasiparticle gap."], "fields_V_per_nm": [-2, -1, -0.4, 0, 0.4, 1, 2], "first hollow (Ab Bc)": {"potential's_step_mV": {"r²SCAN+rVV10": [-709.3, -297.1, -49.9, 115.1, 280.0, 527.5, 940.1], "LDA": [-680.5, -264.7, -15.2, 151.3, 317.8, 567.4, 983.8], "HSE06": [-699.4, null, null, 108.7, null, null, 918.3]}, "screened_thickness_A": {"r²SCAN+rVV10": 4.12, "LDA": 4.16, "HSE06": 4.04}, "gap_eV": {"r²SCAN+rVV10": [null, null, 5.073, 5.104, 5.134, null, null], "LDA": [4.166, 4.25, 4.297, 4.327, 4.354, 4.389, 4.386], "HSE06": [null, null, null, 5.753, null, null, null]}}, "energies_meV_per_cell": {"the bridge over the first hollow (Ab Bc)": {"r²SCAN+rVV10": [3.83, 4.18, 4.38, 4.52, 4.66, 4.86, 5.21], "LDA": [3.75, 4.2, 4.47, 4.65, 4.83, 5.1, 5.55]}}, "r²SCAN+rVV10_structure_of_the_first_hollow": {"cell_A": [[2.1632, -1.2489, 0.0], [2.1632, 1.2489, 0.0], [0.0, 0.0, 18.0]], "fractional_positions": {"N": "0.0000 0.0000 0.4085; 0.3333 0.3333 0.5915", "B": "0.3333 0.3333 0.4086; 0.6667 0.6667 0.5914"}}, "run_times": ["r²SCAN+rVV10 relaxation in VASP, 3 runs (2 to 4 atoms): 38 to 249 s each on 8 vCPUs (AMD EPYC).", "r²SCAN+rVV10 relaxation in VASP (4 atoms): 192 s on 16 vCPUs (AMD EPYC).", "r²SCAN+rVV10 single point and bands in a field in VASP, 6 runs (4 atoms): 70 to 118 s each on 16 vCPUs (AMD EPYC).", "r²SCAN+rVV10 single point and bands in VASP (4 atoms): 59 s on 16 vCPUs (Intel Xeon).", "r²SCAN+rVV10 single point and bands in a field in VASP, 6 runs (4 atoms): 65 to 135 s each on 32 vCPUs (AMD EPYC, Intel Xeon).", "r²SCAN+rVV10 single point and bands in VASP (4 atoms): 92 s on 32 vCPUs (AMD EPYC).", "rev-vdW-DF2 relaxation in VASP, 3 runs (2 to 4 atoms): 56 to 181 s each on 8 vCPUs (AMD EPYC).", "rev-vdW-DF2 single point and bands in a field in VASP, 6 runs (4 atoms): 48 to 78 s each on 8 vCPUs (AMD EPYC).", "rev-vdW-DF2 single point and bands in VASP (4 atoms): 40 s on 8 vCPUs (AMD EPYC).", "rev-vdW-DF2 single point and bands in a field in VASP, 6 runs (4 atoms): 56 to 101 s each on 16 vCPUs (AMD EPYC, Intel Xeon).", "rev-vdW-DF2 single point and bands in VASP (4 atoms): 55 s on 16 vCPUs (AMD EPYC).", "LDA relaxation in VASP, 3 runs (2 to 4 atoms): 17 to 272 s each on 8 vCPUs (AMD EPYC).", "LDA single point and bands in a field in VASP, 6 runs (4 atoms): 27 to 70 s each on 8 vCPUs (AMD EPYC, Intel Xeon).", "LDA single point and bands in VASP (4 atoms): 30 s on 8 vCPUs (AMD EPYC).", "LDA single point and bands in a field in VASP, 6 runs (4 atoms): 24 to 95 s each on 16 vCPUs (AMD EPYC, Intel Xeon).", "LDA single point and bands in VASP (4 atoms): 28 s on 16 vCPUs (Intel Xeon).", "HSE06-D3(BJ) single point in VASP, 3 runs (4 atoms): 72 to 143 s each on 32 vCPUs (AMD EPYC, Intel Xeon)."]}